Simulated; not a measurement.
{"what": "The least recoil energy that knocks GeCl off a surface, as in sputtering and in the ion step of plasma atomic layer etching", "surface": "bare Ge(100), with buckled dimers (p(2×2)), then modified (added Cl: 4 in the cell, or 3.1 per nm²)", "kick": "It's given to the group GeCl, led by its Ge, along the outward normal. All its atoms get the same velocity, whereas a real collision usually hits one. Of a recoil of the Ge alone, only 67% would be the motion of the group as a whole, so its threshold could be quite different.", "series": "Other records change the material, its ending, the modifier, its coverage, the kicked atoms or the angle.", "method": "Born–Oppenheimer molecular dynamics in plane-wave PAW DFT, with r²SCAN in VASP, a cutoff of 400 eV and no dipole correction. It has a shifted 2×2 mesh, Gaussian smearing of 0.08 eV, whose free energy it follows, and the PAW files Cl, Ge and H.", "search": "The kicked atoms are given one common velocity, and the rest start still, at 0 K. Velocity Verlet moves them on VASP's forces, with no thermostat and a time step that keeps each move under about 0.1 Å. As bonds stretch, the electrons are solved again from spin-polarised starts, and a lower state is taken. A trial near the threshold then goes back to about where that state became the lower. The energy that it still gains is added to the outward motion of the kicked atoms and their ligands. A trial ends once the leading atom has turned back, or has come clear, with whatever it carries, by 2.5 Å more than the covalent radii's sum and at least 4 Å, or by 0.8 Å less once it's over the whole slab and pulled by under 0.2 eV/Å. One that does neither in 1.6 ps or 700 steps, or that nears the slab's next image, counts as not leaving. One that is clear counts as leaving if it has energy to spare. That is its kinetic energy along the normal, less the binding that remains and the numerical drift of the total energy, of which a hot molecule, or one with atoms that weren't kicked, is charged only its rise's share. The binding comes from the slab and the fragment calculated apart, each neutral and as it stands. Kicks are tried until one that takes it off and one that doesn't lie within 6%. That assumes that a stronger kick never does less, which can fail where the atom runs into others or can take them with it. Where that seemed likely, a weaker kick was tried too.", "limits": "This is one site and one direction, and counts only the first flight. What leaves is taken to be neutral, and the electrons stay in their lowest state that was found. Their total spin is free to change, which a real flight may be too quick for, and would then cost more. There are no vibrations, which would spread the threshold, and no spin–orbit coupling, which would lower it for a heavy open-shell atom. It isn't the ion energy at which sputtering begins, since an ion passes on only part of its energy, and that has to be turned outwards.", "check_against_measurements": "Three thresholds in r²SCAN were checked against electron-beam damage. A threshold's largest part is the energy to free an atom, which was checked by 24 elements' cohesive energies, without zero-point or spin–orbit terms. In r²SCAN those are a mean of 0.36 eV (6%) off, and the differences between elements 0.51 eV (25%), of which 94% have the right sign. The three thresholds meet the marks that were set beforehand, but those differences miss theirs, of 20%, so a comparison between elemental solids is rough. Ge's own cohesive energy is 3.89 eV, 0.8% over its sublimation enthalpy at 298 K (CODATA, 1989). Its bonds to other elements weren't checked.", "slab": "Cl₄Ge₅₆H₁₆, over 128 Å². The slab was cut from the bulk crystal, with 7 atomic layers and an H-capped back. The lowest 2 layers and their H are held. Of the surface before its modification: The p(2×2) buckling stands in for the real face's closely related c(4×2). The modified layer is the lowest, in r²SCAN+rVV10 in our DFT code, of those that learned potentials proposed after 5,509 trial structures. A plasma leaves a layer that is less ordered, and often thicker. Its lattice is r²SCAN+rVV10's, from our DFT code. Its free atoms were relaxed in r²SCAN in VASP, to a largest force of 0.03 eV/Å.", "threshold_in_r²SCAN": {"eV": 5.94, "between_eV": [5.782, 6.1], "found": "as the middle of those two kicks, to within 2.7%", "the_Ge_leaves_just_above_it_as": "GeCl", "ratio_to_the_frozen_removal_energy": 1.26, "note": "After a kick of 5.782 eV, GeCl turns back, with any bonds to the slab stretched far or broken. It then still has 0.6 eV of sideways motion, and wasn't followed further, so it might bounce off, and a kick under this threshold remove it in the end."}, "the_kicked_atoms": {"about": "In r²SCAN, before the kick. Bonds are judged by distance, up to 1.25 times the covalent radii's sum, but none is counted between a compound's cations, and only one for an H on a non-metal. Bader's charges scatter by about 0.1 e between like atoms, and divide a bond between the host's own atoms unreliably.", "kicked_mass_Da": 108.1, "depth_of_the_Ge_under_the_highest_atom_Å": 2.03, "bonds_to_the_rest_Å": {"Ge–Ge": [2.46, 2.46, 2.52]}, "bonds_within_the_group_Å": {"Ge–Cl": [2.17]}, "Bader_charges_e": {"the_kicked_Ge": 0.47, "the_whole_group": -0.05, "mean_of_the_atoms_that_hold_it": {"Ge": 0.13}}, "the_slab's_gap_on_these_k_points_eV": 0.79}, "frozen_removal_energy": {"about": "The energy to take the kicked atoms far away with every atom frozen, theirs and the slab's, as single points on the r²SCAN structure. The slab and the free atoms are each neutral, and each the lowest that a few starting spins led to. The other methods start from r²SCAN's electronic states, and only rVV10 has long-range dispersion. Nothing relaxes, so it's more than a desorption energy.", "eV": {"r²SCAN": 4.7, "r²SCAN+rVV10": 4.94, "PBEsol": 4.58, "RPBE": 3.65, "HSE06": 4.84}, "the_methods": "agree that it costs energy", "spread_eV": 1.29, "spread_%_of_r²SCAN's": 27.5, "moments_in_r²SCAN_μB": {"free GeCl": 1, "the slab that is left": 0.0}, "note": "A level of the slab's is partly filled, by the smearing or at only some k-points, so its moment isn't an isolated vacancy's."}, "trials_in_r²SCAN": [{"kick_eV": 5.782, "outcome": "the Ge turned back, while still moving fast sideways", "after_fs": 420, "steps_calculated": 109, "highest_rise_of_the_group's_centre_Å": 3.82, "gained_by_changes_of_spin_state_eV": 0.01, "drift_of_the_total_energy_%_of_the_kick": -0.1}, {"kick_eV": 6.1, "outcome": "GeCl leaves", "after_fs": 261, "steps_calculated": 74, "highest_rise_of_the_group's_centre_Å": 4.23, "kinetic_energy_along_the_normal_eV": 0.38, "binding_that_remains_eV": 0.28, "spare_eV": 0.12, "gained_by_changes_of_spin_state_eV": 0.01, "drift_of_the_total_energy_%_of_the_kick": -0.4}, {"kick_eV": 6.884, "outcome": "GeCl leaves", "after_fs": 189, "steps_calculated": 60, "highest_rise_of_the_group's_centre_Å": 4.18, "kinetic_energy_along_the_normal_eV": 1.48, "binding_that_remains_eV": 0.28, "spare_eV": 1.21, "gained_by_changes_of_spin_state_eV": 0.02, "drift_of_the_total_energy_%_of_the_kick": -0.1}], "the_slowest_flight_that_left": {"about": "In r²SCAN, after the kick of 6.1 eV. The rise, the kinetic energy and the pull are along the normal, for the centre of mass of the kicked atoms with any ligands that hung on them, less any that have broken away. Their moment is that within the PAW spheres, which hold only part of it.", "columns": ["fs", "rise_Å", "kinetic_energy_eV", "the_cell's_potential_energy_eV", "pull_back_eV_per_Å", "moment_μB"], "rows": [[16.24, 0.52, 5.34, 0.74, 2.65, 0.0], [33.82, 1.03, 3.76, 2.15, 3.37, 0.0], [57.56, 1.57, 2.48, 3.14, 1.52, 0.18], [82.61, 2.06, 1.88, 3.55, 1.04, 0.15], [109.41, 2.52, 1.43, 3.9, 0.91, 0.14], [145.13, 3.04, 0.98, 4.3, 0.8, 0.19], [185.32, 3.52, 0.65, 4.65, 0.56, 0.23], [238.91, 4.04, 0.43, 4.87, 0.27, 0.31]], "hardest_pull_eV_per_Å": 3.38, "at_a_rise_of_Å": 0.94, "as_GeCl_comes_clear": {"angle_from_the_normal_deg": 27, "kinetic_energy_of_its_sideways_motion_eV": 0.1, "kinetic_energy_of_its_rotation_and_vibration_eV": 0.16, "kinetic_energy_of_the_slab_eV": 0.65, "largest_move_of_an_atom_of_the_slab_Å": 1.67}}, "tests_of_the_method": {"The frozen removal energy in r²SCAN on a Γ-centred 3×3 mesh": {"eV": 4.74, "difference_eV": 0.04, "difference_%": 0.8}}, "structure": {"about": "In Å, with atoms counted from 0.", "cell": [[11.313, 0.0, 0.0], [0.0, 11.313, 0.0], [0.0, 0.0, 25.3]], "symbols": ["Ge", "Ge", "Ge", "Ge", "Ge", "Ge", "Ge", "Ge", "Ge", "Ge", "Ge", "Ge", "Ge", "Ge", "Ge", "Ge", "H", "H", "H", "H", "H", "H", "H", "H", "H", "H", "H", "H", "H", "H", "H", "H", "Ge", "Ge", "Ge", "Ge", "Ge", "Ge", "Ge", "Ge", "Ge", "Ge", "Ge", "Ge", "Ge", "Ge", "Ge", "Ge", "Ge", "Ge", "Ge", "Ge", "Ge", "Ge", "Ge", "Ge", "Ge", "Ge", "Ge", "Ge", "Ge", "Ge", "Ge", "Ge", "Ge", "Ge", "Ge", "Ge", "Ge", "Ge", "Ge", "Ge", "Cl", "Cl", "Cl", "Cl"], "positions": [[8.485, 5.657, 2.938], [0.0, 8.485, 2.938], [8.485, 0.0, 2.938], [0.0, 2.828, 2.938], [2.828, 5.657, 2.938], [5.657, 8.485, 2.938], [2.828, 0.0, 2.938], [5.657, 2.828, 2.938], [9.899, 4.243, 4.352], [1.414, 7.071, 4.352], [9.899, 9.899, 4.352], [1.414, 1.414, 4.352], [4.243, 4.243, 4.352], [7.071, 7.071, 4.352], [4.243, 9.899, 4.352], [7.071, 1.414, 4.352], [7.63, 4.815, 2.007], [9.34, 6.498, 2.007], [0.842, 9.34, 2.007], [10.472, 7.63, 2.007], [7.648, 10.459, 2.0], [9.322, 0.855, 2.0], [10.459, 1.992, 2.0], [0.855, 3.665, 2.0], [1.992, 4.802, 2.0], [3.665, 6.511, 2.0], [4.802, 7.648, 2.0], [6.511, 9.322, 2.0], [1.974, 10.472, 2.007], [3.683, 0.842, 2.007], [4.815, 1.974, 2.007], [6.498, 3.683, 2.007], [-0.03, 5.682, 5.759], [11.344, -0.025, 5.759], [1.404, 4.245, 7.088], [1.433, 9.898, 7.245], [2.855, 5.631, 8.458], [2.844, -0.015, 8.716], [4.262, 4.408, 10.054], [4.41, 9.951, 10.096], [5.24, 6.032, 11.723], [6.074, -0.377, 11.723], [2.822, -2.817, 5.761], [14.158, -8.503, 5.76], [4.259, -4.258, 7.091], [4.237, 1.435, 7.265], [5.659, -2.83, 8.497], [5.656, -8.485, 8.745], [6.907, -4.297, 10.099], [7.049, 1.248, 10.052], [7.698, -2.135, 10.896], [8.938, -9.003, 11.208], [-5.694, 0.037, 5.762], [5.694, -5.694, 5.761], [-4.259, -1.399, 7.091], [-4.238, 4.221, 7.265], [-2.855, 0.026, 8.458], [-2.844, -5.641, 8.713], [-1.484, -1.362, 10.0], [-1.354, 4.188, 10.006], [-0.567, 0.552, 11.239], [0.562, -6.204, 11.235], [-2.845, 2.846, 5.76], [8.492, -2.84, 5.76], [-1.404, 1.411, 7.088], [-1.433, 7.074, 7.244], [0.001, 2.827, 8.468], [0.0, -2.827, 8.674], [1.354, 1.469, 10.012], [1.484, 7.021, 9.999], [2.371, 3.352, 11.212], [3.616, -3.522, 10.895], [8.433, -8.477, 13.257], [2.865, 2.842, 13.268], [11.237, -11.349, 13.274], [0.06, 5.7, 13.266]], "held_atoms": [0, 1, 2, 3, 4, 5, 6, 7, 8, 9, 10, 11, 12, 13, 14, 15, 16, 17, 18, 19, 20, 21, 22, 23, 24, 25, 26, 27, 28, 29, 30, 31], "kicked_atoms": [60, 74], "direction_of_the_kick": [0, 0, 1], "moves_of_over_0.2_Å_by_the_end_of_the_trial_at_6.1_eV": {"Ge 34": [-0.07, -0.1, 0.16], "Ge 41": [0.1, -0.12, -0.17], "Ge 47": [0.05, -0.02, 0.19], "Ge 49": [0.18, 0.2, 0.33], "Ge 50": [0.33, 0.1, 0.01], "Ge 51": [-0.12, 0.12, 0.91], "Ge 56": [0.09, 0.0, 0.35], "Ge 57": [0.03, -0.08, 0.19], "Ge 58": [0.47, 0.33, 0.39], "Ge 59": [-0.17, -0.2, 0.33], "Ge 60": [0.46, 0.11, 4.32], "Ge 66": [-0.09, -0.15, 0.27], "Ge 68": [-0.23, -0.34, 0.26], "Ge 70": [-0.15, -0.17, 0.16], "Cl 72": [-1.18, 1.09, -0.46], "Cl 73": [-0.22, 0.04, 0.23], "Cl 74": [-1.24, 1.17, 4.04]}}, "run_times": ["r²SCAN relaxation in VASP (76 atoms): 292 s on 32 vCPUs (Intel Xeon).", "single point in VASP (r²SCAN), 6 runs (74 to 76 atoms): 92 to 1,178 s each on 32 vCPUs (AMD EPYC, Intel Xeon).", "single points of a free atom or molecule in VASP, in several spin states (r²SCAN), 3 runs (2 atoms): 42 to 102 s each on 16 vCPUs (AMD EPYC, Intel Xeon).", "a leg of a r²SCAN trajectory in VASP, 8 runs (76 atoms): 963 to 5,291 s each on 32 vCPUs (AMD EPYC, Intel Xeon).", "single points in VASP (r²SCAN, r²SCAN+rVV10, PBEsol, RPBE), 2 runs (74 to 76 atoms): 139 to 455 s each on 32 vCPUs (AMD EPYC, Intel Xeon).", "single points of a free atom or molecule in VASP, in several spin states (r²SCAN, r²SCAN+rVV10, PBEsol, RPBE) (2 atoms): 66 s on 16 vCPUs (AMD EPYC).", "r²SCAN single point in VASP, with Bader's charges by critic2 (76 atoms): 94 s on 32 vCPUs (Intel Xeon).", "single points in VASP (r²SCAN, HSE06), 2 runs (74 to 76 atoms): 903 to 2,161 s each on 32 vCPUs (AMD EPYC).", "single points of a free atom or molecule in VASP, in several spin states (r²SCAN, HSE06) (2 atoms): 89 s on 16 vCPUs (AMD EPYC)."]}